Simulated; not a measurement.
{"formula": "BaCu2(PO4)2", "space_group": "P-1", "property": "Bader charges", "method": {"name": "r²SCAN+U (U = 3 eV on Cu), with Bader's analysis of the density", "program": "our DFT code", "known_error": "In our tests on over 100 crystals, our DFT code's and VASP's mean charges of an element differed by 0.01 e in the median, and by about 0.3 e at most, in perchlorates, where our DFT code's match a calculation with all the electrons."}, "notes": ["Sites are numbered by element in the order of the structure's list, and are given only where an element's atoms differ by 0.05 e or more.", "A Bader charge is not an oxidation state: in a salt it's usually smaller, and in an alloy it also counts how the atoms share the space.", "Our own script averages the atoms' charges, and gives any maximum of the density on a bond between two like atoms of a non-metal or metalloid to those atoms.", "The remaining notes are on the crystal's structure and ground state.", "In our tests on ten oxides and oxychlorides of divalent Cu, the gap in r²SCAN with a U missed measured ones by 0.4 eV on average, and was from 1.0 too narrow to 0.4 too wide.", "r²SCAN+U can choose the wrong magnetic order, or give one to a crystal that really has none."], "values": {"mean_charges_e": {"Ba": 1.71, "Cu": 1.3, "P": 3.86, "O": -1.5}, "charges_of_unlike_sites_e": {"O1": -1.55, "O2": -1.52, "O3": -1.52, "O4": -1.56, "O5": -1.45, "O6": -1.49, "O7": -1.49, "O8": -1.49, "O9": -1.44, "O10": -1.49, "O11": -1.51, "O12": -1.46, "O13": -1.52, "O14": -1.49, "O15": -1.52, "O16": -1.55}, "mean_basin_volumes_Å3": {"Ba": 25.0, "Cu": 11.0, "P": 2.9, "O": 15.8}}, "structure": {"cell": {"a": 9.244, "b": 9.316, "c": 10.542, "alpha": 106.98, "beta": 101.45, "gamma": 115.34}, "sites": [["Ba", "2i", 0.2296, 0.2531, 0.023], ["Ba", "2i", 0.2602, 0.2574, 0.5028], ["Cu", "2i", 0.0155, 0.6651, 0.3046], ["Cu", "2i", 0.1384, 0.7944, 0.8121], ["Cu", "2i", 0.4126, 0.7435, 0.2097], ["Cu", "2i", 0.468, 0.8098, 0.7001], ["P", "2i", 0.2079, 0.9249, 0.1426], ["P", "2i", 0.2113, 0.9281, 0.6319], ["P", "2i", 0.2892, 0.5545, 0.3649], ["P", "2i", 0.3019, 0.5802, 0.8732], ["O", "2i", 0.0655, 0.7959, 0.1706], ["O", "2i", 0.0601, 0.8444, 0.4903], ["O", "2i", 0.1282, 0.9129, 0.9934], ["O", "2i", 0.1424, 0.3652, 0.3048], ["O", "2i", 0.1417, 0.6023, 0.8429], ["O", "2i", 0.1576, 0.9891, 0.7582], ["O", "2i", 0.2261, 0.3923, 0.7567], ["O", "2i", 0.2351, 0.6862, 0.3525], ["O", "2i", 0.2453, 0.7865, 0.66], ["O", "2i", 0.2887, 0.1195, 0.2503], ["O", "2i", 0.3491, 0.5738, 0.0191], ["O", "2i", 0.3717, 0.9097, 0.1596], ["O", "2i", 0.368, 0.0742, 0.6281], ["O", "2i", 0.4099, 0.5671, 0.2778], ["O", "2i", 0.4006, 0.6098, 0.5208], ["O", "2i", 0.4576, 0.7194, 0.8638]], "relaxed_in": "r²SCAN+U (U = 3 eV on Cu)", "starting_structure": "a calculated one from the Materials Project"}, "ground_state": {"method": "r²SCAN+U", "program": "our DFT code", "energy_above_hull_meV_per_atom": 8, "magnetic_order": "ferrimagnetic"}, "notes_on_the_results": {"notes": ["The remaining notes are on the crystal's structure and ground state.", "Its opposed Cu moments are equal, as in an antiferromagnet, and it counts as ferrimagnetic only because no symmetry relates their sites."]}, "run_times": {"this_property": ["Our DFT code, r²SCAN+U single point with Bader charges (52 atoms, 4×4×4 k-mesh, spin-polarised): 5.5 min on 16 vCPUs (AMD EPYC)."]}}